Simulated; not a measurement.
{"formula": "HfMn2", "space_group": "P6_3/mmc", "property": "relaxed structure and ground state", "method": {"name": "r²SCAN", "program": "VASP 6.6.1", "in_general": "The crystal is relaxed with density functional theory in VASP, a plane-wave PAW code, using r²SCAN, a meta-GGA functional, with spin. DFT starts from a learned potential's guess (PET-MAD or PET-OMat) where that lies near the starting structure, and from the starting structure too where the guess goes far. A few collinear magnetic orders are tried wherever a moment survives, and the relaxation keeps the starting symmetry unless such an order lowers it. All this is at 0 K, for perfectly ordered crystals, without zero-point energy, spin–orbit coupling, a Hubbard U or long-range dispersion forces. VASP gives the energies, forces and stresses, and our own optimiser moves the atoms and the cell, with the stress corrected for the finite cutoff.", "caveats": ["In our tests r²SCAN made most magnetic metals' net moments too large, a few by over half. A weak moment can be several times too large, and even a large one may not be real.", "In tests, the formation energies of hafnium's oxides and nitrides differed by up to 0.07 eV per atom between programs that used the same functional."]}, "notes": ["In our tests r²SCAN made most magnetic metals' net moments too large, a few by over half. A weak moment can be several times too large, and even a large one may not be real."], "caution": "Some of these results are doubtful; see the notes after them.", "structure": {"cell": {"a": 5.154, "c": 8.261}, "sites": [["Hf", "4f", "1/3", "2/3", 0.0682], ["Mn", "2a", 0, 0, 0], ["Mn", "6h", 0.8289, 0.6578, 0.25]], "relaxed_in": "r²SCAN", "starting_structure": "a measured one from the Crystallography Open Database", "before_relaxation": {"space_group": "P6_3/mmc", "cell": {"a": 4.995, "c": 8.213}, "sites": [["Hf", "4f", "1/3", "2/3", 0.063], ["Mn", "2a", 0, 0, 0], ["Mn", "6h", 0.833, 0.666, 0.25]]}}, "values": {"volume_Å3_per_atom": 15.84, "density_g_per_cm3": 10.08, "formation_energy_eV_per_atom": -0.191, "cohesive_energy_eV_per_atom": 4.49, "band_gap_eV": 0.0, "magnetic_order": "antiferromagnetic", "net_spin_moment_μB_per_formula_unit": 0.0, "largest_atomic_spin_moment_μB": 3.2}, "measured": ["Measured at an unlisted temperature: a = 4.995 Å and c = 8.213 Å (Wernick and Haszko, Journal of Physics and Chemistry of Solids 18, 207, 1961; COD 1523075). The relaxed volume is 7.1% larger. In the measured cell, the relaxed fractional coordinates put every atom within 0.05 Å of its measured place."], "notes_on_the_results": {"notes": ["Relaxed HfMn₂: space group P6_3/mmc, 12 atoms in the primitive cell, 15.84 Å³ per atom, 10.08 g/cm³", "Neighbours: Hf has 12 Mn (6 at 2.98, 3 at 3.00 and 3 at 3.03 Å) and 4 Hf (1 at 3.00 and 3 at 3.18 Å). Mn1 has 6 Mn at 2.57 Å and 6 Hf at 3.03 Å [icosahedron]. Mn2 has 6 Mn (2 at 2.51, 2 at 2.57 and 2 at 2.65 Å) and 6 Hf (4 at 2.98 and 2 at 3.00 Å) [icosahedron].", "Formation energy: −0.191 eV per atom, from hcp Hf (space group P6_3/mmc) and antiferromagnetic δ-Mn (space group Im-3m, lower in r²SCAN than its usual form).", "Cohesive energy: 4.49 eV per atom, from free atoms. The elements' own are Hf 6.43, Mn 3.23. These all leave out spin–orbit coupling, which usually lowers a free atom's energy more than a bound one's, and so would probably lower the crystal's cohesive energy.", "Magnetism: antiferromagnetic, with no net moment. Spins are opposed in 2/3 of the Mn2–Mn2 pairs at 2.51 Å and in all of the Mn1–Mn2 pairs at 2.57 Å. The moments within atomic spheres, whose radii are about 0.4 of each atom's shortest bond and so grow with it, are Hf ±0.23; Mn1 ±3.20; Mn2 ±3.11 and ±2.99 μB.", "This is the lowest state found from 39 collinear starts. On one structure close to the final one, rougher runs with fewer k-points give the states these energies in meV per Mn, by the share of pairs that are opposed: this order (2/3 of Mn2–Mn2 at 2.51 Å and all of Mn1–Mn2 at 2.57 Å), −208; none of Mn2–Mn2 at 2.51 Å and all of Mn1–Mn2 at 2.57 Å, −146; 2/3 of Mn2–Mn2 at 2.51 Å and half of Mn1–Mn2 at 2.57 Å, −129; parallel on Mn1 and Mn2 with Hf opposed, 0. With each relaxed and with the full k-points, this state lies 231 meV per Mn below parallel spins. The list leaves out further states, from −19.8 up.", "By our own fit to the orders' energies, the couplings compete. So a non-collinear order, which this search leaves out, may be lower.", "This order strains the crystal by up to 1.3% and shifts atoms by up to 0.06 Å, which is averaged out in the structure above.", "Band gap (r²SCAN): none, so it is a metal. The density of states at the Fermi level, averaged over about 0.1 eV, is 0.48 per eV per atom."], "on_the_method": {"caveats": ["By our own fit to the orders' energies, the couplings compete. So a non-collinear order, which this search leaves out, may be lower."]}}, "run_times": {"this_calculation": ["VASP, r²SCAN single point, 16 runs (12 atoms, light settings): from 6.2 min (48 k-points, spin-polarised) to 75 min (144 k-points, spin-polarised) on 4 vCPUs (AMD EPYC), summing to 4.6 h.", "VASP, r²SCAN single point, 29 runs (spin-polarised): from 6.0 min (12 atoms, 196 k-points, light settings) to 2.4 h (24 atoms, 96 k-points, light settings) on 16 vCPUs, summing to 12 h.", "The learned potential PET-OMat, finite-difference Hessian to precondition DFT's relaxation, 13 runs: from 7 s to 13 s (both of those: 12 atoms) on 4 vCPUs, summing to 2.2 min.", "VASP, r²SCAN relaxation, 11 runs (12 atoms, spin-polarised): from 20 min (144 k-points, 3 steps) to 2.6 h (144 k-points, 13 steps) on 16 vCPUs, summing to 13 h.", "VASP, r²SCAN relaxation, 2 runs (24 atoms, spin-polarised): 41 min (54 k-points, 5 steps) and 65 min (60 k-points, 8 steps) on 32 vCPUs (AMD EPYC).", "VASP, r²SCAN single point with band energies (24 atoms, 128 k-points, bands at 93 k-points, spin-polarised): 48 min on 32 vCPUs (AMD EPYC).", "Together these used 493 vCPU-hours."]}}